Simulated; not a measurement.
{"formula": "Gd3Os4Ge13", "space_group": "Pm-3n", "property": "orbital make-up of the electronic states", "method": {"name": "r²SCAN, with Löwdin's projections of the states", "program": "our DFT code", "known_error": "In our tests on 61 crystals, our DFT code and VASP agreed within 0.05 eV on a centre and 1 point on a share nine times in ten, but another choice of orbitals often changes a share by 10 to 60% of itself, and typically moves a centre by 0.1 eV, or by 0.3 for an early metal's d and 0.7 for a metal's p."}, "notes": ["Our DFT code projects the states on free atoms' orbitals, made orthogonal by Löwdin's method, and our own script averages over energy, so counts and shares are approximate.", "A shell's centre is the mean energy of the middle 80% of its filled states, over all its element's atoms, and its marks are the means around their 10% and 90% points. Its count includes its share of the bonds, so a formally empty shell has one too.", "r²SCAN puts Gd's filled 4f states about 3 eV too high, and its empty ones too low.", "Energies are from the Fermi level, and states are counted down to −12 eV, or −17 for Gd 5d, Ge 4s and Ge 4p. A shell may have gaps between its marks, so its centre is a mean and needn't be a level. Weight in a distant band can pull a mark far out, and the centre too.", "Densities of states are of both spins, and are converged to about 5%, except beside narrow peaks and in dips. Those at the Fermi level are averaged over about 0.1 eV, so beside a steep edge they take in its tail.", "The rest of the states lies in shells that aren't named, such as most elements' outer s, or in no orbital, as between the atoms. Most metals' empty p shells aren't projected on, so their neighbours' counts and shares take in part of that weight.", "The d shell of Gd is wide enough to take in part of the neighbours' states, so its weight in the filled states and at the Fermi level can be too high.", "These states are calculated without spin–orbit coupling, which would split Gd 4f and Os 5d.", "The remaining notes are on the crystal's structure and ground state.", "r²SCAN can choose the wrong magnetic order in a metal."], "caution": "The crystal's structure or ground state is in some doubt; see the notes after the results.", "structure": {"cell": {"a": 9.054}, "sites": [["Gd", "6c", 0.25, 0, 0.5], ["Os", "8e", 0.25, 0.25, 0.25], ["Ge", "2a", 0, 0, 0], ["Ge", "24k", 0, 0.1442, 0.294]], "relaxed_in": "r²SCAN", "starting_structure": "a calculated one from the Materials Project"}, "values": {"filled_shells": {"Gd 5d": {"electrons_per_atom": 2.1, "centre_eV": -3.18, "lower_mark_eV": -8.9, "upper_mark_eV": -0.7}, "Gd 4f": {"electrons_per_atom": 7.1, "centre_eV": -5.25, "lower_mark_eV": -5.3, "upper_mark_eV": -5.1}, "Os 5d": {"electrons_per_atom": 7.2, "centre_eV": -2.77, "lower_mark_eV": -5.6, "upper_mark_eV": -0.8}, "Ge 4s": {"electrons_per_atom": 1.4, "centre_eV": -8.5, "lower_mark_eV": -11.3, "upper_mark_eV": -3.5}, "Ge 4p": {"electrons_per_atom": 2.6, "centre_eV": -3.45, "lower_mark_eV": -8.3, "upper_mark_eV": -0.8}}, "states_at_the_fermi_level_per_eV_per_atom": 0.36, "mean_states_per_eV_per_atom_in_ranges_from_the_fermi_level": {"−1.5 to 0 eV": 0.6, "−0.3 to 0 eV": 0.37, "0 to 0.3 eV": 0.35, "0 to 1.5 eV": 0.31}, "shares_at_the_fermi_level_percent": {"Ge 4p": 47, "Os 5d": 28, "Gd 5d": 13, "Ge 4s": 5, "Gd 4f": 2, "the rest": 5}, "states_at_the_fermi_level_per_eV_per_atom_of_its_element": {"Gd 5d": 0.3, "Gd 4f": 0.059, "Os 5d": 0.5, "Ge 4s": 0.029, "Ge 4p": 0.26}}, "ground_state": {"method": "r²SCAN", "program": "our DFT code", "energy_above_hull_meV_per_atom": 44, "magnetic_order": "antiferromagnetic", "kind_of_order_is_decided_in_this_method": false}, "notes_on_the_results": {"notes": ["Within 1.5 eV of the Fermi level the density of states, per eV and atom and averaged over about 0.1 eV, is highest (0.83) at −1.20 eV. Within 1.5 eV of the Fermi level it is lowest (0.21) at +1.10 eV.", "The remaining notes are on the crystal's structure and ground state.", "The magnetic order is undecided, since the lowest states are too close to rank with confidence."]}, "run_times": {"this_property": ["Our DFT code, r²SCAN single point with density of states (40 atoms, 4×4×4 k-mesh, 8×8×8 k-mesh for the density of states, spin-polarised): 27 min on 16 vCPUs (Intel Xeon)."]}}